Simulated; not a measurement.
{"formula": "La3Rh2Zn4", "space_group": "C2/m", "property": "orbital make-up of the electronic states", "method": {"name": "r²SCAN, with Löwdin's projections of the states", "program": "our DFT code", "known_error": "In our tests on 61 crystals, our DFT code and VASP agreed within 0.05 eV on a centre and 1 point on a share nine times in ten, but another choice of orbitals often changes a share by 10 to 60% of itself, and typically moves a centre by 0.1 eV, or by 0.3 for an early metal's d and 0.7 for a metal's p."}, "notes": ["Our DFT code projects the states on free atoms' orbitals, made orthogonal by Löwdin's method, and our own script averages over energy, so counts and shares are approximate.", "A shell's centre is the mean energy of the middle 80% of its filled states, over all its element's atoms, and its marks are the means around their 10% and 90% points. Its count includes its share of the bonds, so a formally empty shell has one too.", "In our tests against measurement (in arXiv:1505.05245 and arXiv:2007.11150), r²SCAN put the d states of Zn and Cd 1.6 to 3.2 eV too high.", "Energies are from the Fermi level, and states are counted down to −12 eV, or −17 for La 5d and Zn 3d. A shell may have gaps between its marks, so its centre is a mean and needn't be a level. Weight in a distant band can pull a mark far out, and the centre too.", "Densities of states are of both spins, and are converged to about 5%, except beside narrow peaks and in dips. Those at the Fermi level are averaged over about 0.1 eV, so beside a steep edge they take in its tail.", "The rest of the states lies in shells that aren't named, such as most elements' outer s, or in no orbital, as between the atoms. Most metals' empty p shells aren't projected on, so their neighbours' counts and shares take in part of that weight.", "The d shell of La is wide enough to take in part of the neighbours' states, so its weight in the filled states and at the Fermi level can be too high.", "The f shell of La is empty in the free atom, so its count is mixed in from other states, and its weight in the filled states and at the Fermi level depends much on the projection."], "structure": {"cell": {"a": 11.56, "b": 4.203, "c": 8.763, "beta": 110.65}, "sites": [["La", "2a", 0, 0, 0], ["La", "4i", 0.3142, 0, 0.35], ["Rh", "4i", 0.3869, 0, 0.7315], ["Zn", "4i", 0.0339, 0, 0.3714], ["Zn", "4i", 0.2773, 0, 0.9437]], "relaxed_in": "r²SCAN", "starting_structure": "a calculated one from the Alexandria database"}, "values": {"filled_shells": {"La 5d": {"electrons_per_atom": 2.5, "centre_eV": -2.19, "lower_mark_eV": -5.2, "upper_mark_eV": -0.3}, "La 4f": {"electrons_per_atom": 0.2, "centre_eV": -1.66, "lower_mark_eV": -4.1, "upper_mark_eV": -0.2}, "Rh 4d": {"electrons_per_atom": 8.5, "centre_eV": -2.26, "lower_mark_eV": -3.3, "upper_mark_eV": -1.5}, "Zn 3d": {"electrons_per_atom": 9.9, "centre_eV": -7.41, "lower_mark_eV": -7.7, "upper_mark_eV": -7.1}}, "states_at_the_fermi_level_per_eV_per_atom": 0.65, "mean_states_per_eV_per_atom_in_ranges_from_the_fermi_level": {"−1.5 to 0 eV": 0.48, "−0.3 to 0 eV": 0.61, "0 to 0.3 eV": 0.67, "0 to 1.5 eV": 0.79}, "shares_at_the_fermi_level_percent": {"La 5d": 49, "Rh 4d": 11, "La 4f": 6, "Zn 3d": 1, "the rest": 33}, "states_at_the_fermi_level_per_eV_per_atom_of_its_element": {"La 5d": 0.96, "La 4f": 0.11, "Rh 4d": 0.33, "Zn 3d": 0.009}}, "ground_state": {"method": "r²SCAN", "program": "our DFT code", "energy_above_hull_meV_per_atom": 40, "magnetic_order": "none"}, "notes_on_the_results": {"notes": ["Within 1.5 eV of the Fermi level the density of states, per eV and atom and averaged over about 0.1 eV, is highest (0.99) at +1.15 eV. Within 1.5 eV of the Fermi level it is lowest (0.38) at −0.75 eV."]}, "run_times": {"this_property": ["Our DFT code, r²SCAN single point with density of states (9 atoms, 405 k-points, 2,312-point k-mesh for the density of states): 44 s on 16 vCPUs (AMD EPYC)."]}}